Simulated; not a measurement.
{"material": "amorphous Ca₀.₇La₀.₃O₁.₁₅ on GaN", "family": "amorphous insulators on GaN and silicon carbide", "design": {"channel": "GaN", "host": "Ca", "guest": "La", "share": 0.3, "nitrogen": 0}, "what": "one periodic stack of amorphous Ca₀.₇La₀.₃O₁.₁₅ and GaN(0001), with two interfaces", "formula": "Ca37Ga120La16H18N120O70", "method": "Quenched from the melt with the learned potential PET-MAD, and partly relaxed in r²SCAN with the channel's inner planes held. The barriers use this stack's line-up, HSE06 edges for the channel, and dielectric-dependent PBE0 edges for the vibrating glass. The channel is two mirrored halves, whose backs are capped with hydrogen and face each other across a gap.", "check_against_measurements": {"summary": "Barriers for holes were compared with 18 photoemission values from three groups, mostly of simple oxides on GaN. A change of insulator within one group's values was 0.63 eV off, against 1.03 eV for predicting no change, but among the metal oxides alone it was hardly better than predicting no change. Barriers for electrons failed the same check (1.6 eV off, no better than no change), and oxynitrides, the interface's own dipole and the other properties are unchecked.", "properties": {"barrier for holes": {"bar": "missed, with an error in a change of 0.63 eV, where 0.5 was allowed and predicting no change gives 1.03", "least_change_taken_as_resolved": "0.65 eV"}}, "failed": {"barrier for electrons": "an error in a change of 1.63 eV, against a bar of 0.50 and 1.60 for predicting no change"}}, "known_limit": "Against 12 measured cases on GaN and SiC, ten of this method's conduction edges were within about 0.8 eV, as often high as low. MgO's was about 3 eV too low, and that of an oxide of Al and Ti 1.5 eV too high. So a change in the barrier for electrons between insulators was no better than predicting none.", "caveats": ["By our own rule, a cell is partly crystallised if its cations' strongest Bragg peak is over half a perfect crystal's. Glassy ones have 0.15 to 0.4 of it, and some lie between.", "The hybrid's gaps of these glasses can miss those of real films by about 2 eV either way. Silica's is 9.9 eV against a measured 8.9 (Afanas'ev and Stesmans, 2000), and MgO's barriers on GaN are 2.3 eV for holes and 0.1 for electrons, against a measured 1.2 and 2.8 (Supardan and colleagues, 2019)."], "quench_ps": 13.8, "partly_crystallised": false, "strongest_bragg_peak_of_the_cations": 0.365, "barriers_ev": {"electrons": 2.016, "holes": -0.427}, "r2scan_gap_at_one_k_point_ev": 0.365, "largest_force_left_ev_angstrom": 0.065, "structure_from_learned_potential": {"lattice_angstrom": [[9.567, 5.524, 0.0], [-9.567, 5.524, 0.0], [0.0, 0.0, 51.224]], "sites_fractional": [["Ga", 0.0094, 0.4975, 0.5499], ["Ga", 0.1567, 0.8159, 0.5503], ["Ga", 0.0166, 0.0056, 0.5489], ["Ga", 0.1662, 0.3359, 0.5394], ["Ga", 0.3434, 0.6731, 0.5498], ["Ga", 0.3378, 0.1653, 0.542], ["Ga", 0.4903, 0.4792, 0.5477], ["Ga", 0.6678, 0.8331, 0.5471], ["Ga", 0.4955, 0.0107, 0.548], ["Ga", 0.688, 0.3397, 0.5492], ["Ga", 0.8286, 0.6723, 0.5501], ["Ga", 0.8306, 0.1528, 0.5502], ["N", 0.1733, 0.6621, 0.5356], ["N", 0.3211, 0.9905, 0.5352], ["N", 0.1751, 0.1728, 0.5336], ["N", 0.336, 0.5016, 0.5351], ["N", 0.5032, 0.8436, 0.5358], ["N", 0.5109, 0.3264, 0.5348], ["N", 0.6552, 0.656, 0.5359], ["N", 0.843, 0.9961, 0.5356], ["N", 0.6719, 0.1671, 0.536], ["N", 0.8459, 0.5103, 0.5364], ["N", 0.0006, 0.8324, 0.5362], ["N", 0.9937, 0.3246, 0.5352], ["Ga", 0.1674, 0.666, 0.4977], ["Ga", 0.3315, 0.9962, 0.4965], ["Ga", 0.1659, 0.165, 0.4951], ["Ga", 0.3363, 0.5035, 0.4962], ["Ga", 0.5004, 0.8348, 0.4975], ["Ga", 0.5034, 0.3341, 0.4963], ["Ga", 0.6663, 0.6658, 0.4975], ["Ga", 0.8347, 0.9999, 0.4975], ["Ga", 0.6675, 0.1668, 0.4976], ["Ga", 0.8356, 0.5025, 0.498], ["Ga", 0.9999, 0.8325, 0.4979], ["Ga", 0.9958, 0.3324, 0.4965], ["N", 0.0, 0.5, 0.4845], ["N", 0.1667, 0.8333, 0.4845], ["N", 0.0, 0.0, 0.4845], ["N", 0.1667, 0.3333, 0.4845], ["N", 0.3333, 0.6667, 0.4845], ["N", 0.3333, 0.1667, 0.4845], ["N", 0.5, 0.5, 0.4845], ["N", 0.6667, 0.8333, 0.4845], ["N", 0.5, 0.0, 0.4845], ["N", 0.6667, 0.3333, 0.4845], ["N", 0.8333, 0.6667, 0.4845], ["N", 0.8333, 0.1667, 0.4845], ["Ga", 0.0, 0.5, 0.4463], ["Ga", 0.1667, 0.8333, 0.4463], ["Ga", 0.0, 0.0, 0.4463], ["Ga", 0.1667, 0.3333, 0.4463], ["Ga", 0.3333, 0.6667, 0.4463], ["Ga", 0.3333, 0.1667, 0.4463], ["Ga", 0.5, 0.5, 0.4463], ["Ga", 0.6667, 0.8333, 0.4463], ["Ga", 0.5, 0.0, 0.4463], ["Ga", 0.6667, 0.3333, 0.4463], ["Ga", 0.8333, 0.6667, 0.4463], ["Ga", 0.8333, 0.1667, 0.4463], ["N", 0.1667, 0.6667, 0.4338], ["N", 0.3333, 1.0, 0.4338], ["N", 0.1667, 0.1667, 0.4338], ["N", 0.3333, 0.5, 0.4338], ["N", 0.5, 0.8333, 0.4338], ["N", 0.5, 0.3333, 0.4338], ["N", 0.6667, 0.6667, 0.4338], ["N", 0.8333, 1.0, 0.4338], ["N", 0.6667, 0.1667, 0.4338], ["N", 0.8333, 0.5, 0.4338], ["N", 0.0, 0.8333, 0.4338], ["N", 1.0, 0.3333, 0.4338], ["Ga", 0.1667, 0.6667, 0.3956], ["Ga", 0.3333, 1.0, 0.3956], ["Ga", 0.1667, 0.1667, 0.3956], ["Ga", 0.3333, 0.5, 0.3956], ["Ga", 0.5, 0.8333, 0.3956], ["Ga", 0.5, 0.3333, 0.3956], ["Ga", 0.6667, 0.6667, 0.3956], ["Ga", 0.8333, 1.0, 0.3956], ["Ga", 0.6667, 0.1667, 0.3956], ["Ga", 0.8333, 0.5, 0.3956], ["Ga", 0.0, 0.8333, 0.3956], ["Ga", 1.0, 0.3333, 0.3956], ["N", 0.0, 0.5, 0.3831], ["N", 0.1667, 0.8333, 0.3831], ["N", 0.0, 0.0, 0.3831], ["N", 0.1667, 0.3333, 0.3831], ["N", 0.3333, 0.6667, 0.3831], ["N", 0.3333, 0.1667, 0.3831], ["N", 0.5, 0.5, 0.3831], ["N", 0.6667, 0.8333, 0.3831], ["N", 0.5, 0.0, 0.3831], ["N", 0.6667, 0.3333, 0.3831], ["N", 0.8333, 0.6667, 0.3831], ["N", 0.8333, 0.1667, 0.3831], ["Ga", 0.0, 0.5, 0.3449], ["Ga", 0.1667, 0.8333, 0.3449], ["Ga", 0.0, 0.0, 0.3449], ["Ga", 0.1667, 0.3333, 0.3449], ["Ga", 0.3333, 0.6667, 0.3449], ["Ga", 0.3333, 0.1667, 0.3449], ["Ga", 0.5, 0.5, 0.3449], ["Ga", 0.6667, 0.8333, 0.3449], ["Ga", 0.5, 0.0, 0.3449], ["Ga", 0.6667, 0.3333, 0.3449], ["Ga", 0.8333, 0.6667, 0.3449], ["Ga", 0.8333, 0.1667, 0.3449], ["N", 0.1667, 0.6667, 0.3324], ["N", 0.3333, 1.0, 0.3324], ["N", 0.1667, 0.1667, 0.3324], ["N", 0.3333, 0.5, 0.3324], ["N", 0.5, 0.8333, 0.3324], ["N", 0.5, 0.3333, 0.3324], ["N", 0.6667, 0.6667, 0.3324], ["N", 0.8333, 1.0, 0.3324], ["N", 0.6667, 0.1667, 0.3324], ["N", 0.8333, 0.5, 0.3324], ["N", 0.0, 0.8333, 0.3324], ["N", 1.0, 0.3333, 0.3324], ["H", 0.3333, 1.0, 0.3125], ["H", 0.1667, 0.1667, 0.3125], ["H", 0.3333, 0.5, 0.3125], ["H", 0.5, 0.8333, 0.3125], ["H", 0.6667, 0.6667, 0.3125], ["H", 0.6667, 0.1667, 0.3125], ["H", 0.8333, 0.5, 0.3125], ["H", 0.0, 0.8333, 0.3125], ["H", 1.0, 0.3333, 0.3125], ["Ga", 0.9919, 0.4927, 0.9973], ["Ga", 0.1709, 0.8355, 0.9974], ["Ga", 0.0034, 0.0005, 0.0062], ["Ga", 0.1664, 0.3331, 0.9975], ["Ga", 0.3299, 0.6623, 0.0061], ["Ga", 0.3399, 0.1658, 0.9979], ["Ga", 0.5043, 0.4987, 0.9979], ["Ga", 0.6664, 0.8322, 0.0074], ["Ga", 0.4996, 0.0022, 0.9972], ["Ga", 0.6648, 0.3296, 0.0107], ["Ga", 0.8346, 0.6706, 0.998], ["Ga", 0.8379, 0.1682, 0.9991], ["N", 0.1615, 0.6621, 0.0113], ["N", 0.3352, 0.9985, 0.0123], ["N", 0.171, 0.1682, 0.0116], ["N", 0.3374, 0.4984, 0.0119], ["N", 0.4985, 0.833, 0.0123], ["N", 0.4985, 0.3339, 0.014], ["N", 0.6676, 0.6661, 0.0127], ["N", 0.8342, 0.9985, 0.0137], ["N", 0.6682, 0.1624, 0.013], ["N", 0.8322, 0.5026, 0.013], ["N", 0.0018, 0.8319, 0.0122], ["N", 0.0024, 0.3347, 0.0123], ["Ga", 0.1639, 0.6662, 0.0505], ["Ga", 0.3333, 0.0, 0.0499], ["Ga", 0.1695, 0.1691, 0.0507], ["Ga", 0.3337, 0.4978, 0.0508], ["Ga", 0.4989, 0.8346, 0.0519], ["Ga", 0.4966, 0.3331, 0.0519], ["Ga", 0.6668, 0.6639, 0.0512], ["Ga", 0.8345, 0.0017, 0.0524], ["Ga", 0.6667, 0.1628, 0.0516], ["Ga", 0.8366, 0.5032, 0.0515], ["Ga", 0.0006, 0.8317, 0.0509], ["Ga", 0.0011, 0.3344, 0.05], ["N", 0.0, 0.5, 0.0632], ["N", 0.1667, 0.8333, 0.0632], ["N", 0.0, 0.0, 0.0632], ["N", 0.1667, 0.3333, 0.0632], ["N", 0.3333, 0.6667, 0.0632], ["N", 0.3333, 0.1667, 0.0632], ["N", 0.5, 0.5, 0.0632], ["N", 0.6667, 0.8333, 0.0632], ["N", 0.5, 0.0, 0.0632], ["N", 0.6667, 0.3333, 0.0632], ["N", 0.8333, 0.6667, 0.0632], ["N", 0.8333, 0.1667, 0.0632], ["Ga", 0.0, 0.5, 0.1014], ["Ga", 0.1667, 0.8333, 0.1014], ["Ga", 0.0, 0.0, 0.1014], ["Ga", 0.1667, 0.3333, 0.1014], ["Ga", 0.3333, 0.6667, 0.1014], ["Ga", 0.3333, 0.1667, 0.1014], ["Ga", 0.5, 0.5, 0.1014], ["Ga", 0.6667, 0.8333, 0.1014], ["Ga", 0.5, 0.0, 0.1014], ["Ga", 0.6667, 0.3333, 0.1014], ["Ga", 0.8333, 0.6667, 0.1014], ["Ga", 0.8333, 0.1667, 0.1014], ["N", 0.1667, 0.6667, 0.1139], ["N", 0.3333, 1.0, 0.1139], ["N", 0.1667, 0.1667, 0.1139], ["N", 0.3333, 0.5, 0.1139], ["N", 0.5, 0.8333, 0.1139], ["N", 0.5, 0.3333, 0.1139], ["N", 0.6667, 0.6667, 0.1139], ["N", 0.8333, 1.0, 0.1139], ["N", 0.6667, 0.1667, 0.1139], ["N", 0.8333, 0.5, 0.1139], ["N", 0.0, 0.8333, 0.1139], ["N", 1.0, 0.3333, 0.1139], ["Ga", 0.1667, 0.6667, 0.1521], ["Ga", 0.3333, 1.0, 0.1521], ["Ga", 0.1667, 0.1667, 0.1521], ["Ga", 0.3333, 0.5, 0.1521], ["Ga", 0.5, 0.8333, 0.1521], ["Ga", 0.5, 0.3333, 0.1521], ["Ga", 0.6667, 0.6667, 0.1521], ["Ga", 0.8333, 1.0, 0.1521], ["Ga", 0.6667, 0.1667, 0.1521], ["Ga", 0.8333, 0.5, 0.1521], ["Ga", 0.0, 0.8333, 0.1521], ["Ga", 1.0, 0.3333, 0.1521], ["N", 0.0, 0.5, 0.1646], ["N", 0.1667, 0.8333, 0.1646], ["N", 0.0, 0.0, 0.1646], ["N", 0.1667, 0.3333, 0.1646], ["N", 0.3333, 0.6667, 0.1646], ["N", 0.3333, 0.1667, 0.1646], ["N", 0.5, 0.5, 0.1646], ["N", 0.6667, 0.8333, 0.1646], ["N", 0.5, 0.0, 0.1646], ["N", 0.6667, 0.3333, 0.1646], ["N", 0.8333, 0.6667, 0.1646], ["N", 0.8333, 0.1667, 0.1646], ["Ga", 0.0, 0.5, 0.2028], ["Ga", 0.1667, 0.8333, 0.2028], ["Ga", 0.0, 0.0, 0.2028], ["Ga", 0.1667, 0.3333, 0.2028], ["Ga", 0.3333, 0.6667, 0.2028], ["Ga", 0.3333, 0.1667, 0.2028], ["Ga", 0.5, 0.5, 0.2028], ["Ga", 0.6667, 0.8333, 0.2028], ["Ga", 0.5, 0.0, 0.2028], ["Ga", 0.6667, 0.3333, 0.2028], ["Ga", 0.8333, 0.6667, 0.2028], ["Ga", 0.8333, 0.1667, 0.2028], ["N", 0.1667, 0.6667, 0.2153], ["N", 0.3333, 1.0, 0.2153], ["N", 0.1667, 0.1667, 0.2153], ["N", 0.3333, 0.5, 0.2153], ["N", 0.5, 0.8333, 0.2153], ["N", 0.5, 0.3333, 0.2153], ["N", 0.6667, 0.6667, 0.2153], ["N", 0.8333, 1.0, 0.2153], ["N", 0.6667, 0.1667, 0.2153], ["N", 0.8333, 0.5, 0.2153], ["N", 0.0, 0.8333, 0.2153], ["N", 1.0, 0.3333, 0.2153], ["H", 0.3333, 1.0, 0.2352], ["H", 0.1667, 0.1667, 0.2352], ["H", 0.3333, 0.5, 0.2352], ["H", 0.5, 0.8333, 0.2352], ["H", 0.6667, 0.6667, 0.2352], ["H", 0.6667, 0.1667, 0.2352], ["H", 0.8333, 0.5, 0.2352], ["H", 0.0, 0.8333, 0.2352], ["H", 1.0, 0.3333, 0.2352], ["O", 0.3142, 0.1756, 0.6314], ["La", 0.7908, 0.7253, 0.6575], ["Ca", 0.9847, 0.452, 0.7695], ["Ca", 0.8743, 0.6783, 0.8693], ["O", 0.5157, 0.4183, 0.735], ["O", 0.3489, 0.5033, 0.6341], ["O", 0.0538, 0.7795, 0.8991], ["O", 0.3716, 0.8976, 0.8995], ["La", 0.1129, 0.6997, 0.6867], ["Ca", 0.4599, 0.7504, 0.8973], ["O", 0.2626, 0.2883, 0.6898], ["O", 0.2511, 0.8266, 0.7801], ["O", 0.5456, 0.2629, 0.6795], ["O", 0.6536, 0.538, 0.8559], ["La", 0.6601, 0.3583, 0.8284], ["Ca", 0.5388, 0.3771, 0.8885], ["O", 0.1728, 0.835, 0.9627], ["O", 0.9506, 0.5287, 0.8581], ["Ca", 0.7918, 0.0732, 0.6617], ["O", 0.5736, 0.6281, 0.686], ["Ca", 0.3457, 0.3349, 0.9393], ["O", 0.8337, 0.1763, 0.9074], ["Ca", 0.1605, 0.6672, 0.8799], ["O", 0.0932, 0.4678, 0.9031], ["O", 0.1822, 0.3458, 0.9629], ["O", 0.6668, 0.8364, 0.5825], ["Ca", 0.8794, 0.9479, 0.6035], ["O", 0.2488, 0.5966, 0.6892], ["O", 0.8448, 0.357, 0.8058], ["O", 0.0879, 0.0528, 0.5829], ["O", 0.5802, 0.9385, 0.6848], ["O", 0.6774, 0.845, 0.9155], ["O", 0.6662, 0.1621, 0.6342], ["Ca", 0.1058, 0.3903, 0.6662], ["O", 0.4911, 0.7063, 0.7412], ["La", 0.8127, 0.0053, 0.8764], ["O", 0.0012, 0.5042, 0.6405], ["Ca", 0.7769, 0.377, 0.6649], ["Ca", 0.1977, 0.9585, 0.6084], ["O", 0.4596, 0.2998, 0.8025], ["Ca", 0.005, 0.6752, 0.9379], ["O", 0.3831, 0.6824, 0.5848], ["Ca", 0.4618, 0.0349, 0.6669], ["O", 0.4349, 0.3999, 0.5818], ["La", 0.5615, 0.942, 0.6063], ["O", 0.397, 0.0729, 0.7482], ["Ca", 0.3844, 0.5114, 0.7159], ["O", 0.6252, 0.2527, 0.8694], ["Ca", 0.9428, 0.0353, 0.7598], ["O", 0.771, 0.3846, 0.7476], ["O", 0.0191, 0.1928, 0.637], ["O", 0.2299, 0.9593, 0.6925], ["Ca", 0.8367, 0.3673, 0.8905], ["O", 0.8209, 0.9408, 0.796], ["O", 0.1646, 0.5028, 0.8], ["Ca", 0.5058, 0.02, 0.8591], ["Ca", 0.4453, 0.7174, 0.6621], ["Ca", 0.808, 0.2209, 0.7271], ["O", 0.852, 0.1434, 0.9656], ["Ca", 0.3047, 0.3776, 0.8041], ["La", 0.5447, 0.2694, 0.6104], ["Ca", 0.3474, 0.0004, 0.9374], ["O", 0.5919, 0.8667, 0.8618], ["O", 0.8854, 0.2732, 0.6857], ["O", 0.0063, 0.874, 0.6365], ["O", 0.8278, 0.6641, 0.963], ["O", 0.8685, 0.1422, 0.8377], ["Ca", 0.5342, 0.646, 0.8492], ["Ca", 0.2414, 0.4106, 0.881], ["Ca", 0.4558, 0.4009, 0.6619], ["O", 0.4664, 0.0583, 0.5825], ["O", 0.1265, 0.038, 0.7835], ["Ca", 0.3351, 0.0496, 0.8037], ["O", 0.8227, 0.788, 0.7441], ["La", 0.7366, 0.0998, 0.7966], ["O", 0.3202, 0.1872, 0.9049], ["La", 0.0205, 0.3846, 0.8341], ["O", 0.5594, 0.1169, 0.8176], ["Ca", 0.2086, 0.6353, 0.6117], ["O", 0.9502, 0.2409, 0.7619], ["O", 0.1758, 0.282, 0.8411], ["O", 0.6698, 0.8297, 0.6348], ["O", 0.2793, 0.9234, 0.8433], ["O", 0.8638, 0.5985, 0.684], ["O", 0.9625, 0.9219, 0.861], ["La", 0.3265, 0.7254, 0.813], ["La", 0.6808, 0.8481, 0.7127], ["Ca", 0.2186, 0.284, 0.6092], ["O", 0.5281, 0.8671, 0.7907], ["Ca", 0.5471, 0.2878, 0.7636], ["O", 0.8059, 0.6914, 0.5854], ["Ca", 0.0109, 0.049, 0.8224], ["O", 0.382, 0.1849, 0.9641], ["O", 0.8816, 0.9415, 0.6832], ["Ca", 0.708, 0.4268, 0.9544], ["La", 0.6307, 0.7381, 0.7783], ["O", 0.4486, 0.5184, 0.9048], ["O", 0.7338, 0.3676, 0.5845], ["La", 0.193, 0.9902, 0.8781], ["O", 0.3665, 0.8445, 0.6365], ["Ca", 0.9104, 0.5875, 0.6031], ["Ca", 0.6574, 0.6485, 0.9296], ["La", 0.554, 0.6184, 0.6037], ["Ca", 0.4572, 0.895, 0.7515], ["O", 0.0346, 0.4753, 0.5846], ["Ca", 0.8951, 0.2969, 0.611], ["O", 0.6542, 0.495, 0.6333], ["O", 0.5146, 0.9953, 0.9628], ["La", 0.7714, 0.5661, 0.7254], ["O", 0.7413, 0.4905, 0.9147], ["O", 0.8186, 0.117, 0.5853], ["O", 0.4663, 0.602, 0.8091], ["O", 0.9397, 0.4683, 0.9631], ["O", 0.3096, 0.6118, 0.8595], ["O", 0.5354, 0.4952, 0.9636], ["Ca", 0.0022, 0.3256, 0.9388], ["La", 0.1148, 0.0678, 0.667], ["Ca", 0.69, 0.024, 0.937], ["Ca", 0.3925, 0.2024, 0.7115], ["La", 0.1489, 0.8933, 0.7507], ["O", 0.0395, 0.6734, 0.7303], ["O", 0.6993, 0.0054, 0.7454], ["O", 0.1313, 0.77, 0.5854]]}, "structure_after_r2scan": {"lattice_angstrom": [[9.567, 5.524, 0.0], [-9.567, 5.524, 0.0], [0.0, 0.0, 51.224]], "sites_fractional": [["Ga", 0.0074, 0.4981, 0.5498], ["Ga", 0.1542, 0.8169, 0.5501], ["Ga", 0.0128, 0.005, 0.5489], ["Ga", 0.1659, 0.3359, 0.5403], ["Ga", 0.3411, 0.6746, 0.5494], ["Ga", 0.3371, 0.1655, 0.5435], ["Ga", 0.4891, 0.4806, 0.5474], ["Ga", 0.6666, 0.8342, 0.5472], ["Ga", 0.4939, 0.0123, 0.5476], ["Ga", 0.6844, 0.3396, 0.5497], ["Ga", 0.826, 0.6711, 0.5496], ["Ga", 0.829, 0.1545, 0.5498], ["N", 0.1711, 0.6629, 0.5354], ["N", 0.3191, 0.991, 0.5348], ["N", 0.1744, 0.1726, 0.5337], ["N", 0.3344, 0.5026, 0.5348], ["N", 0.5022, 0.8452, 0.5355], ["N", 0.509, 0.327, 0.5348], ["N", 0.6532, 0.6573, 0.5354], ["N", 0.8411, 0.997, 0.5353], ["N", 0.6704, 0.1686, 0.5356], ["N", 0.8435, 0.5091, 0.5363], ["N", 0.9981, 0.8327, 0.5358], ["N", 0.9938, 0.3254, 0.5351], ["Ga", 0.1672, 0.6663, 0.4979], ["Ga", 0.3308, 0.9967, 0.4968], ["Ga", 0.1663, 0.1653, 0.4956], ["Ga", 0.3357, 0.5033, 0.4965], ["Ga", 0.5003, 0.8353, 0.4977], ["Ga", 0.503, 0.3335, 0.4967], ["Ga", 0.6657, 0.6659, 0.4976], ["Ga", 0.8346, 0.9999, 0.4977], ["Ga", 0.6674, 0.1673, 0.4978], ["Ga", 0.8352, 0.5023, 0.4983], ["Ga", 0.9996, 0.8327, 0.498], ["Ga", 0.9962, 0.3325, 0.4968], ["N", 0.0, 0.5, 0.4845], ["N", 0.1667, 0.8333, 0.4845], ["N", 0.0, 0.0, 0.4845], ["N", 0.1667, 0.3333, 0.4845], ["N", 0.3333, 0.6667, 0.4845], ["N", 0.3333, 0.1667, 0.4845], ["N", 0.5, 0.5, 0.4845], ["N", 0.6667, 0.8333, 0.4845], ["N", 0.5, 0.0, 0.4845], ["N", 0.6667, 0.3333, 0.4845], ["N", 0.8333, 0.6667, 0.4845], ["N", 0.8333, 0.1667, 0.4845], ["Ga", 0.0, 0.5, 0.4463], ["Ga", 0.1667, 0.8333, 0.4463], ["Ga", 0.0, 0.0, 0.4463], ["Ga", 0.1667, 0.3333, 0.4463], ["Ga", 0.3333, 0.6667, 0.4463], ["Ga", 0.3333, 0.1667, 0.4463], ["Ga", 0.5, 0.5, 0.4463], ["Ga", 0.6667, 0.8333, 0.4463], ["Ga", 0.5, 0.0, 0.4463], ["Ga", 0.6667, 0.3333, 0.4463], ["Ga", 0.8333, 0.6667, 0.4463], ["Ga", 0.8333, 0.1667, 0.4463], ["N", 0.1667, 0.6667, 0.4338], ["N", 0.3333, 1.0, 0.4338], ["N", 0.1667, 0.1667, 0.4338], ["N", 0.3333, 0.5, 0.4338], ["N", 0.5, 0.8333, 0.4338], ["N", 0.5, 0.3333, 0.4338], ["N", 0.6667, 0.6667, 0.4338], ["N", 0.8333, 1.0, 0.4338], ["N", 0.6667, 0.1667, 0.4338], ["N", 0.8333, 0.5, 0.4338], ["N", 0.0, 0.8333, 0.4338], ["N", 1.0, 0.3333, 0.4338], ["Ga", 0.1667, 0.6667, 0.3956], ["Ga", 0.3333, 1.0, 0.3956], ["Ga", 0.1667, 0.1667, 0.3956], ["Ga", 0.3333, 0.5, 0.3956], ["Ga", 0.5, 0.8333, 0.3956], ["Ga", 0.5, 0.3333, 0.3956], ["Ga", 0.6667, 0.6667, 0.3956], ["Ga", 0.8333, 1.0, 0.3956], ["Ga", 0.6667, 0.1667, 0.3956], ["Ga", 0.8333, 0.5, 0.3956], ["Ga", 0.0, 0.8333, 0.3956], ["Ga", 1.0, 0.3333, 0.3956], ["N", 0.0, 0.5, 0.3831], ["N", 0.1667, 0.8333, 0.3831], ["N", 0.0, 0.0, 0.3831], ["N", 0.1667, 0.3333, 0.3831], ["N", 0.3333, 0.6667, 0.3831], ["N", 0.3333, 0.1667, 0.3831], ["N", 0.5, 0.5, 0.3831], ["N", 0.6667, 0.8333, 0.3831], ["N", 0.5, 0.0, 0.3831], ["N", 0.6667, 0.3333, 0.3831], ["N", 0.8333, 0.6667, 0.3831], ["N", 0.8333, 0.1667, 0.3831], ["Ga", 0.0, 0.5, 0.3449], ["Ga", 0.1667, 0.8333, 0.3449], ["Ga", 0.0, 0.0, 0.3449], ["Ga", 0.1667, 0.3333, 0.3449], ["Ga", 0.3333, 0.6667, 0.3449], ["Ga", 0.3333, 0.1667, 0.3449], ["Ga", 0.5, 0.5, 0.3449], ["Ga", 0.6667, 0.8333, 0.3449], ["Ga", 0.5, 0.0, 0.3449], ["Ga", 0.6667, 0.3333, 0.3449], ["Ga", 0.8333, 0.6667, 0.3449], ["Ga", 0.8333, 0.1667, 0.3449], ["N", 0.1667, 0.6667, 0.3324], ["N", 0.3333, 1.0, 0.3324], ["N", 0.1667, 0.1667, 0.3324], ["N", 0.3333, 0.5, 0.3324], ["N", 0.5, 0.8333, 0.3324], ["N", 0.5, 0.3333, 0.3324], ["N", 0.6667, 0.6667, 0.3324], ["N", 0.8333, 1.0, 0.3324], ["N", 0.6667, 0.1667, 0.3324], ["N", 0.8333, 0.5, 0.3324], ["N", 0.0, 0.8333, 0.3324], ["N", 1.0, 0.3333, 0.3324], ["H", 0.3333, 1.0, 0.3125], ["H", 0.1667, 0.1667, 0.3125], ["H", 0.3333, 0.5, 0.3125], ["H", 0.5, 0.8333, 0.3125], ["H", 0.6667, 0.6667, 0.3125], ["H", 0.6667, 0.1667, 0.3125], ["H", 0.8333, 0.5, 0.3125], ["H", 0.0, 0.8333, 0.3125], ["H", 1.0, 0.3333, 0.3125], ["Ga", 0.988, 0.4923, 0.997], ["Ga", 0.1689, 0.8374, 0.9965], ["Ga", 0.0018, 0.0021, 0.005], ["Ga", 0.1642, 0.3345, 0.997], ["Ga", 0.3287, 0.6635, 0.0052], ["Ga", 0.3429, 0.1694, 0.9973], ["Ga", 0.502, 0.5011, 0.9979], ["Ga", 0.6661, 0.8335, 0.0062], ["Ga", 0.4973, 0.0026, 0.9965], ["Ga", 0.6651, 0.3316, 0.0098], ["Ga", 0.8325, 0.6709, 0.9977], ["Ga", 0.8373, 0.1685, 0.9985], ["N", 0.1604, 0.6635, 0.0108], ["N", 0.3339, 1.0, 0.012], ["N", 0.171, 0.1692, 0.0111], ["N", 0.3348, 0.4995, 0.0121], ["N", 0.4978, 0.834, 0.0122], ["N", 0.4997, 0.3371, 0.014], ["N", 0.6662, 0.6675, 0.0129], ["N", 0.8334, 0.9992, 0.0139], ["N", 0.6673, 0.1637, 0.0125], ["N", 0.8317, 0.5045, 0.0133], ["N", 0.0004, 0.8337, 0.012], ["N", 0.0005, 0.3352, 0.0123], ["Ga", 0.1635, 0.6663, 0.05], ["Ga", 0.333, 0.0001, 0.0495], ["Ga", 0.1693, 0.169, 0.0501], ["Ga", 0.3334, 0.4982, 0.0504], ["Ga", 0.4989, 0.8346, 0.0514], ["Ga", 0.4969, 0.3335, 0.0516], ["Ga", 0.6667, 0.6646, 0.0508], ["Ga", 0.8342, 0.0014, 0.052], ["Ga", 0.6667, 0.1632, 0.051], ["Ga", 0.8362, 0.5034, 0.0512], ["Ga", 0.0004, 0.8322, 0.0504], ["Ga", 0.0008, 0.3345, 0.0497], ["N", 0.0, 0.5, 0.0632], ["N", 0.1667, 0.8333, 0.0632], ["N", 0.0, 0.0, 0.0632], ["N", 0.1667, 0.3333, 0.0632], ["N", 0.3333, 0.6667, 0.0632], ["N", 0.3333, 0.1667, 0.0632], ["N", 0.5, 0.5, 0.0632], ["N", 0.6667, 0.8333, 0.0632], ["N", 0.5, 0.0, 0.0632], ["N", 0.6667, 0.3333, 0.0632], ["N", 0.8333, 0.6667, 0.0632], ["N", 0.8333, 0.1667, 0.0632], ["Ga", 0.0, 0.5, 0.1014], ["Ga", 0.1667, 0.8333, 0.1014], ["Ga", 0.0, 0.0, 0.1014], ["Ga", 0.1667, 0.3333, 0.1014], ["Ga", 0.3333, 0.6667, 0.1014], ["Ga", 0.3333, 0.1667, 0.1014], ["Ga", 0.5, 0.5, 0.1014], ["Ga", 0.6667, 0.8333, 0.1014], ["Ga", 0.5, 0.0, 0.1014], ["Ga", 0.6667, 0.3333, 0.1014], ["Ga", 0.8333, 0.6667, 0.1014], ["Ga", 0.8333, 0.1667, 0.1014], ["N", 0.1667, 0.6667, 0.1139], ["N", 0.3333, 1.0, 0.1139], ["N", 0.1667, 0.1667, 0.1139], ["N", 0.3333, 0.5, 0.1139], ["N", 0.5, 0.8333, 0.1139], ["N", 0.5, 0.3333, 0.1139], ["N", 0.6667, 0.6667, 0.1139], ["N", 0.8333, 1.0, 0.1139], ["N", 0.6667, 0.1667, 0.1139], ["N", 0.8333, 0.5, 0.1139], ["N", 0.0, 0.8333, 0.1139], ["N", 1.0, 0.3333, 0.1139], ["Ga", 0.1667, 0.6667, 0.1521], ["Ga", 0.3333, 1.0, 0.1521], ["Ga", 0.1667, 0.1667, 0.1521], ["Ga", 0.3333, 0.5, 0.1521], ["Ga", 0.5, 0.8333, 0.1521], ["Ga", 0.5, 0.3333, 0.1521], ["Ga", 0.6667, 0.6667, 0.1521], ["Ga", 0.8333, 1.0, 0.1521], ["Ga", 0.6667, 0.1667, 0.1521], ["Ga", 0.8333, 0.5, 0.1521], ["Ga", 0.0, 0.8333, 0.1521], ["Ga", 1.0, 0.3333, 0.1521], ["N", 0.0, 0.5, 0.1646], ["N", 0.1667, 0.8333, 0.1646], ["N", 0.0, 0.0, 0.1646], ["N", 0.1667, 0.3333, 0.1646], ["N", 0.3333, 0.6667, 0.1646], ["N", 0.3333, 0.1667, 0.1646], ["N", 0.5, 0.5, 0.1646], ["N", 0.6667, 0.8333, 0.1646], ["N", 0.5, 0.0, 0.1646], ["N", 0.6667, 0.3333, 0.1646], ["N", 0.8333, 0.6667, 0.1646], ["N", 0.8333, 0.1667, 0.1646], ["Ga", 0.0, 0.5, 0.2028], ["Ga", 0.1667, 0.8333, 0.2028], ["Ga", 0.0, 0.0, 0.2028], ["Ga", 0.1667, 0.3333, 0.2028], ["Ga", 0.3333, 0.6667, 0.2028], ["Ga", 0.3333, 0.1667, 0.2028], ["Ga", 0.5, 0.5, 0.2028], ["Ga", 0.6667, 0.8333, 0.2028], ["Ga", 0.5, 0.0, 0.2028], ["Ga", 0.6667, 0.3333, 0.2028], ["Ga", 0.8333, 0.6667, 0.2028], ["Ga", 0.8333, 0.1667, 0.2028], ["N", 0.1667, 0.6667, 0.2153], ["N", 0.3333, 1.0, 0.2153], ["N", 0.1667, 0.1667, 0.2153], ["N", 0.3333, 0.5, 0.2153], ["N", 0.5, 0.8333, 0.2153], ["N", 0.5, 0.3333, 0.2153], ["N", 0.6667, 0.6667, 0.2153], ["N", 0.8333, 1.0, 0.2153], ["N", 0.6667, 0.1667, 0.2153], ["N", 0.8333, 0.5, 0.2153], ["N", 0.0, 0.8333, 0.2153], ["N", 1.0, 0.3333, 0.2153], ["H", 0.3333, 1.0, 0.2352], ["H", 0.1667, 0.1667, 0.2352], ["H", 0.3333, 0.5, 0.2352], ["H", 0.5, 0.8333, 0.2352], ["H", 0.6667, 0.6667, 0.2352], ["H", 0.6667, 0.1667, 0.2352], ["H", 0.8333, 0.5, 0.2352], ["H", 0.0, 0.8333, 0.2352], ["H", 1.0, 0.3333, 0.2352], ["O", 0.3016, 0.1757, 0.6304], ["La", 0.7791, 0.7292, 0.6581], ["Ca", 0.9753, 0.4642, 0.7705], ["Ca", 0.862, 0.6868, 0.8677], ["O", 0.5057, 0.4238, 0.7333], ["O", 0.3349, 0.5069, 0.6326], ["O", 0.0321, 0.7795, 0.8994], ["O", 0.3521, 0.8978, 0.8993], ["La", 0.103, 0.7063, 0.6873], ["Ca", 0.4463, 0.7572, 0.8974], ["O", 0.2504, 0.2951, 0.6884], ["O", 0.242, 0.8382, 0.7807], ["O", 0.5304, 0.266, 0.6765], ["O", 0.6388, 0.543, 0.857], ["La", 0.6451, 0.3636, 0.8285], ["Ca", 0.5235, 0.3772, 0.8885], ["O", 0.1645, 0.839, 0.962], ["O", 0.9366, 0.5354, 0.8587], ["Ca", 0.7784, 0.0755, 0.6619], ["O", 0.5605, 0.6345, 0.6853], ["Ca", 0.3391, 0.3386, 0.939], ["O", 0.8223, 0.1819, 0.9081], ["Ca", 0.1465, 0.675, 0.8804], ["O", 0.0775, 0.4768, 0.9044], ["O", 0.1763, 0.3505, 0.9626], ["O", 0.6656, 0.8413, 0.5822], ["Ca", 0.8765, 0.9626, 0.605], ["O", 0.2363, 0.601, 0.6876], ["O", 0.8322, 0.3682, 0.8058], ["O", 0.0806, 0.0536, 0.5826], ["O", 0.5661, 0.9407, 0.6838], ["O", 0.664, 0.8456, 0.9154], ["O", 0.658, 0.1631, 0.6335], ["Ca", 0.0943, 0.3916, 0.6666], ["O", 0.478, 0.7148, 0.7407], ["La", 0.7999, 0.0118, 0.8759], ["O", 0.9878, 0.5021, 0.6396], ["Ca", 0.7672, 0.3802, 0.6656], ["Ca", 0.187, 0.9547, 0.6094], ["O", 0.449, 0.3113, 0.8021], ["Ca", 0.9925, 0.6714, 0.9373], ["O", 0.3782, 0.6874, 0.5842], ["Ca", 0.4452, 0.0351, 0.6666], ["O", 0.4268, 0.4011, 0.581], ["La", 0.553, 0.9443, 0.6063], ["O", 0.384, 0.0818, 0.7468], ["Ca", 0.3755, 0.5194, 0.7158], ["O", 0.6119, 0.257, 0.8698], ["Ca", 0.9315, 0.0454, 0.7604], ["O", 0.7602, 0.3917, 0.7475], ["O", 0.005, 0.1909, 0.6357], ["O", 0.2233, 0.9662, 0.6901], ["Ca", 0.8211, 0.3722, 0.8907], ["O", 0.8103, 0.9509, 0.7965], ["O", 0.1529, 0.513, 0.8008], ["Ca", 0.4905, 0.0268, 0.8593], ["Ca", 0.4344, 0.7234, 0.6621], ["Ca", 0.8043, 0.2317, 0.728], ["O", 0.8544, 0.1343, 0.9657], ["Ca", 0.2942, 0.3889, 0.8047], ["La", 0.537, 0.2721, 0.6119], ["Ca", 0.3415, 0.0073, 0.9361], ["O", 0.5789, 0.8745, 0.8621], ["O", 0.8738, 0.2753, 0.6858], ["O", 0.9941, 0.8744, 0.6359], ["O", 0.8187, 0.6632, 0.963], ["O", 0.8564, 0.1513, 0.8385], ["Ca", 0.5199, 0.6516, 0.8494], ["Ca", 0.2264, 0.4193, 0.8816], ["Ca", 0.4444, 0.4096, 0.6618], ["O", 0.4636, 0.0651, 0.5812], ["O", 0.1165, 0.05, 0.7839], ["Ca", 0.3222, 0.0608, 0.8044], ["O", 0.8142, 0.7999, 0.7445], ["La", 0.7244, 0.1093, 0.7969], ["O", 0.3117, 0.1815, 0.9072], ["La", 0.0078, 0.3947, 0.8345], ["O", 0.5437, 0.1246, 0.8179], ["Ca", 0.2034, 0.6321, 0.6121], ["O", 0.9404, 0.2517, 0.763], ["O", 0.1678, 0.2931, 0.8423], ["O", 0.6567, 0.8324, 0.6343], ["O", 0.263, 0.9336, 0.844], ["O", 0.8522, 0.5997, 0.6841], ["O", 0.9489, 0.9285, 0.8606], ["La", 0.3173, 0.7377, 0.8132], ["La", 0.6699, 0.8566, 0.7129], ["Ca", 0.2088, 0.2869, 0.6093], ["O", 0.5169, 0.8789, 0.7903], ["Ca", 0.5348, 0.2963, 0.7631], ["O", 0.7961, 0.6843, 0.5841], ["Ca", 0.0002, 0.0587, 0.8224], ["O", 0.4014, 0.2004, 0.9642], ["O", 0.8694, 0.9461, 0.6822], ["Ca", 0.6862, 0.4213, 0.9545], ["La", 0.6201, 0.7513, 0.7782], ["O", 0.4334, 0.5161, 0.9057], ["O", 0.726, 0.3679, 0.5848], ["La", 0.1749, 0.9926, 0.8789], ["O", 0.3548, 0.8497, 0.6349], ["Ca", 0.9044, 0.5906, 0.6039], ["Ca", 0.6459, 0.6496, 0.9286], ["La", 0.5487, 0.6219, 0.6036], ["Ca", 0.4457, 0.9051, 0.7512], ["O", 0.0306, 0.4754, 0.5842], ["Ca", 0.8844, 0.2987, 0.611], ["O", 0.6412, 0.5015, 0.6325], ["O", 0.5061, 0.9901, 0.9623], ["La", 0.766, 0.5774, 0.7263], ["O", 0.7225, 0.4859, 0.9156], ["O", 0.8154, 0.1223, 0.5846], ["O", 0.4553, 0.6134, 0.8093], ["O", 0.9248, 0.4613, 0.9636], ["O", 0.2979, 0.6201, 0.8609], ["O", 0.5256, 0.5032, 0.9635], ["Ca", 0.9926, 0.3275, 0.9383], ["La", 0.1045, 0.0711, 0.6668], ["Ca", 0.6862, 0.025, 0.9371], ["Ca", 0.3844, 0.2104, 0.7101], ["La", 0.1377, 0.9039, 0.7518], ["O", 0.0308, 0.6856, 0.7305], ["O", 0.6905, 0.0142, 0.7455], ["O", 0.1242, 0.7706, 0.5848]]}, "definitions": "The barrier for holes is the channel's valence edge less the insulator's, and that for electrons is the insulator's conduction edge less the channel's. By our own rule, the glass's valence edge passes over one filled level for every 20 anions, which in oxides usually puts it 0.2 to 0.7 eV under the highest, and with nitrogen can put it further. Its conduction edge passes over up to as many empty levels that are spread over fewer than ten atoms.", "run_times": ["r²SCAN and HSE06 on the channel's crystal (4 atoms): 11 s on 16 vCPUs (Intel Xeon).", "melt, quench and vibrations of the glass with PET-MAD, 6 runs (101 atoms): 1,682 to 1,901 s each on 4 vCPUs (AMD EPYC).", "r²SCAN relaxation of the glass in the DFT code, 6 runs (101 atoms): 127 to 411 s each on 16 vCPUs (AMD EPYC, Intel Xeon).", "levels of the glass in the DFT code, once with HSE06 and twice with dielectric-dependent PBE0, 6 runs (101 atoms): 355 to 409 s each on 16 vCPUs (AMD EPYC).", "melt and quench of the insulator on the channel with PET-MAD, 10 runs (291 atoms): 1,106 to 3,880 s each on 16 vCPUs (AMD EPYC).", "r²SCAN relaxation of the stack in the DFT code, 10 runs (381 atoms): 609 to 1,574 s each on 16 vCPUs (AMD EPYC, Intel Xeon)."]}